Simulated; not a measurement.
{"formula": "Rb2Zn(H2P2O7)2·2H2O", "space_group": "P-1", "property": "relaxed structure and formation energy", "method": {"name": "r²SCAN", "program": "dft", "known_error": "On oxides and halides in our tests, it missed measured formation enthalpies by 0.07 eV per atom and volumes by 1% on average. Its competing phases and elements may have used any of our builds. Put on one zero, their energies agreed within 0.13 meV per atom in nine of ten, but about one magnetic run in fifty ended in another state."}, "notes": ["A learned potential took the relaxation's first steps, and DFT finished it. No distortion of lower symmetry was looked for, except any that an order of spins or orbitals brings, so the crystal may be unstable against one.", "The hull is built from a list of measured and predicted phases of these elements, in the same method. Most of those were relaxed by a learned potential and then loosely by DFT, which in a few left the potential's cell as it was.", "The formation energy leaves out zero-point energy, which matters with so much hydrogen.", "A label such as H1 counts that element's sites, in the structure's order.", "The formation energy is relative to bcc Rb, hcp Zn, H₂ molecules, black P (measured enthalpies usually start from red P or else from white P, which lies higher) and O₂ molecules.", "Our list of phases has no other structure of this formula, so none was compared.", "The gap in r²SCAN is typically 20 to 30% too narrow, by our tests."], "values": {"formation_energy_eV_per_atom": -1.875, "energy_above_hull_meV_per_atom": 0, "cohesive_energy_eV_per_atom": 4.48, "band_gap_eV": 5.83, "gap_is_direct": false, "least_direct_gap_eV": 5.85, "density_g_per_cm3": 2.81, "volume_Å3_per_atom": 11.92, "magnetic_order": "none", "dimensions_of_bonding": 3, "is_polar": false, "nearest_neighbours_Å": {"H–O": 0.98, "P–O": 1.5, "Zn–O": 2.06, "Rb–O": 2.89}, "neighbours": {"Rb": "11 O at 2.89 to 3.69 Å [1 more O at 3.82 Å]", "Zn": "6 O (2 at 2.06, 2 at 2.09 and 2 at 2.12 Å) [ZnO₆ octahedron]", "H1 and H2": "1 O at 0.98 Å, facing 1 O at 1.76 to 1.80 Å (O–H···O 172 to 175°)", "H3": "1 O at 1.03 Å, facing 1 O at 1.51 Å (O–H···O 174°)", "H4": "1 O at 1.02 Å, facing 1 O at 1.49 Å (O–H···O 175°)", "P1 and P2": "4 O at 1.50 to 1.62 Å", "O1": "2 H at 0.98 Å (108° apart), 1 Zn at 2.12 Å and 1 Rb at 3.12 Å", "O2": "2 P at 1.61 and 1.62 Å (128° apart) and 1 Rb at 3.37 Å", "O3": "1 P at 1.50 Å, 1 Zn at 2.06 Å (P–O–Zn 134°) and 2 Rb at 2.92 and 3.13 Å", "O4": "1 H at 1.49 Å (bonded to another atom), 1 P at 1.50 Å and 1 Rb at 3.35 Å", "O5 and O8": "1 H at 1.02 to 1.03 Å, 1 P at 1.56 to 1.57 Å and 1 Rb at 2.89 to 2.98 Å", "O6": "1 P at 1.51 Å and 1 Rb at 3.07 Å", "O7": "1 P at 1.50 Å, 1 Zn at 2.09 Å (P–O–Zn 128°) and 2 Rb at 3.12 and 3.69 Å"}, "shortest_distances_of_other_pairs_Å": {"Rb–P": 3.66, "Rb–Zn": 3.81}, "lowest_mixture_of_other_formulas": [{"formula": "RbH5P2O8", "space_group": "C2/c", "share_of_atoms": 0.774, "formation_energy_eV_per_atom": -1.796, "structure_is_from": "the Materials Project"}, {"formula": "RbZn2(HPO4)(PO4)", "space_group": "P-1", "share_of_atoms": 0.226, "formation_energy_eV_per_atom": -2.142, "structure_is_from": "the Materials Project"}], "energy_above_that_mixture_meV_per_atom": -1}, "structure": {"cell": {"a": 6.93, "b": 7.382, "c": 7.735, "alpha": 81.46, "beta": 70.85, "gamma": 85.33}, "sites": [["Rb", "2i", 0.4023, 0.7777, 0.2084], ["Zn", "1a", 0, 0, 0], ["H", "2i", 0.1163, 0.3208, 0.7902], ["H", "2i", 0.1208, 0.1861, 0.6478], ["H", "2i", 0.2369, 0.4639, 0.0424], ["H", "2i", 0.4239, 0.2338, 0.4176], ["P", "2i", 0.1551, 0.2324, 0.2576], ["P", "2i", 0.2616, 0.6951, 0.7457], ["O", "2i", 0.0537, 0.2125, 0.7747], ["O", "2i", 0.0864, 0.7339, 0.6475], ["O", "2i", 0.1908, 0.1147, 0.1064], ["O", "2i", 0.2345, 0.1562, 0.4134], ["O", "2i", 0.2462, 0.4255, 0.1724], ["O", "2i", 0.2373, 0.5015, 0.8444], ["O", "2i", 0.2537, 0.8418, 0.8633], ["O", "2i", 0.4533, 0.7084, 0.5691]], "relaxed_in": "r²SCAN", "before_relaxation": {"source": "a calculated one from the Materials Project", "space_group": "P-1", "cell": {"a": 7.052, "b": 7.482, "c": 7.785, "alpha": 82.44, "beta": 72.01, "gamma": 86.68}, "sites": [["Rb", "2i", 0.4037, 0.7821, 0.2111], ["Zn", "1a", 0, 0, 0], ["H", "2i", 0.1147, 0.3234, 0.7951], ["H", "2i", 0.1166, 0.1917, 0.6488], ["H", "2i", 0.2298, 0.4692, 0.0412], ["H", "2i", 0.4225, 0.2379, 0.4113], ["P", "2i", 0.1508, 0.2409, 0.2592], ["P", "2i", 0.2606, 0.6989, 0.7493], ["O", "2i", 0.052, 0.2146, 0.7771], ["O", "2i", 0.0875, 0.7342, 0.6491], ["O", "2i", 0.1908, 0.1178, 0.1115], ["O", "2i", 0.229, 0.1748, 0.418], ["O", "2i", 0.2344, 0.4344, 0.1745], ["O", "2i", 0.2353, 0.5067, 0.8472], ["O", "2i", 0.2543, 0.8465, 0.8668], ["O", "2i", 0.4474, 0.7118, 0.5758]]}}, "notes_on_the_results": {"notes": ["Through its 6 O, Zn shares corners with 4 P. Through its 4 O, each P shares corners with 1 Zn and 1 P (P–O–P 128°). That count leaves out Rb.", "The relaxed crystal is itself among the listed phases, one from the Materials Project, and the Materials Project or the COD lists a sample in its space group.", "No moments survive from a start with parallel spins.", "The band gap is indirect, from the zone-boundary point k = (0.5, 0, 0) to Γ. The least direct gap lies at Γ. Here k is in the reciprocal axes of the conventional cell."]}, "run_times": {"relaxation_and_ground_state": ["The learned potential PET-MAD, first guess at the structure, which DFT may not use (31 atoms): 17 s on 4 vCPUs (AMD EPYC).", "r²SCAN single point, 2 runs (31 atoms): 12 s (36 k-points, spin-polarised) and 15 s (120 k-points) on 16 vCPUs (AMD EPYC).", "r²SCAN relaxation (31 atoms, 36 k-points, 9 steps): 21 s on 16 vCPUs (AMD EPYC).", "r²SCAN single point with band energies, 2 runs (31 atoms, 36 k-points): 9 s (bands at 30 k-points) and 21 s (bands at 124 k-points) on 16 vCPUs (AMD EPYC).", "Together these used 22 vCPU-minutes."]}}